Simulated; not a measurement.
{"material": "amorphous Si₀.₈Hf₀.₂O₂ on monolayer MoS₂", "family": "amorphous insulators on monolayer channels", "design": {"channel": "MoS2", "host": "Si", "guest": "Hf", "share": 0.2, "nitrogen": 0}, "what": "one periodic stack of amorphous Si₀.₈Hf₀.₂O₂ and monolayer MoS₂, with two interfaces", "formula": "Hf8Mo12H8O84S24Si32", "method": "A stack is periodic, with one perfect trigonal prismatic sheet of 12 formula units between the two faces of a film of the insulator. The film was melted and quenched alone by the learned potential PET-MAD, with every mass set to 25 u, and four hydrogens on each face, which extra anions balance (two H₂O in an oxide). Restraints kept it within 21 Å, the anions apart, and each hydrogen on an anion near its face. That potential, with D3's dispersion, laid the sheet on the film and set the stack's height. Then r²SCAN+rVV10 relaxed its atoms for up to about eight steps at Γ, and r²SCAN at one other k-point lined up the sheet and the film's middle by the potentials at their atoms. The insulator's edges are medians over 6 cells of the glass alone, which PET-MAD quenched and r²SCAN relaxed. They are from PBE0 with 1/ε∞ of exact exchange, in one snapshot of PET-MAD's zero-point and 300 K vibrations. The sheet is cut from the 2H crystal, as r²SCAN+rVV10 relaxes that. Its edges are the free sheet's in HSE06, each moved as spin–orbit coupling moves r²SCAN's. The code is our DFT code, but for the crystal, the spin–orbit shifts and the glass's ε∞, which are VASP's.", "check_against_measurements": {"summary": "This method failed its check, against 20 barriers for holes by photoemission on MoS₂ and WS₂ of one or more layers. A change of insulator was 1.31 eV off (root mean square), where 0.5 was allowed and predicting no change gives 1.28. The values were 1.0 eV off, and the worst, one each of TiO₂ and ZnO, 2.5 eV. Three changes of channel on silica were 0.95 eV off, against 0.57. Six conduction edges by internal photoemission were from 0.4 eV too low to 1.4 eV too high. These figures are from before hydrogen was tethered to the anions in the melt. The channel's gap, which the barrier for electrons subtracts, is unchecked, as are the density, the permittivity and the bonds.", "properties": {}}, "caveats": ["The barriers rest on the dipoles of the film's faces, which the potential and the assumed amount of hydrogen set, and the standard errors leave that out. The potential feels no long-range field, and nothing keeps a film unpolarised. So a stack's barriers are for the film's middle, between faces whose own can differ by 2 eV. An insulator that is grown on a sheet may meet it quite differently, and its screening of the sheet's gap isn't included.", "A stack has a gap if r²SCAN gives it over 0.3 eV at its one k-point. The others are averaged in, and the mean is unsound if they are the majority.", "By our own rule, a cell is partly crystallised if its cations' strongest Bragg peak is over half a perfect crystal's. Glassy ones have 0.15 to 0.4 of it, and some lie between.", "The hybrid's gaps of these glasses can miss those of real films by about 2 eV either way. Silica's is 9.9 eV against a measured 8.9 (Afanas'ev and Stesmans, 2000).", "The quick quench leaves defects in some films, such as molecules of water, or silicon with under four anions."], "against_photoemission": "This very pair wasn't compared. In the check's SiO₂ on monolayer MoS₂, the insulator's conduction edge over the channel's valence edge is 1.41 eV above one group's measured value. In the check's SiO₂ on multilayer MoS₂, the insulator's conduction edge over the channel's valence edge is 0.97 eV above one group's measured value. This design may miss by another amount.", "this_stack": {"electron_barrier_ev": 3.112, "hole_barrier_ev": 3.755, "r2scan_gap_at_one_k_point_ev": 2.125}, "mean_of_all_stacks": {"electron_barrier_ev": 3.013, "hole_barrier_ev": 3.854, "percent_with_a_gap": 100.0}, "partly_crystallised": false, "strongest_bragg_peak_of_the_cations": 0.232, "closest_pair_across_without_hydrogen": {"atoms": "S–O", "angstrom": 2.9}, "hydrogens_on_no_anion": 0, "oxygens_with_two_or_more_hydrogens": 1, "silicons_with_under_four_anions": 0, "quench_ps": 13.8, "structure_from_learned_potential": {"lattice_angstrom": [[11.0, 0.0, 0.0], [-5.5, 9.526, 0.0], [0.0, 0.0, 29.825]], "sites_fractional": [["Mo", 0.1585, 0.6773, 0.0518], ["S", 0.8246, 0.3449, 0.0011], ["S", 0.8256, 0.3446, 0.1048], ["Mo", 0.3243, 0.0094, 0.052], ["S", 0.9907, 0.6769, 0.0004], ["S", 0.9928, 0.6769, 0.1047], ["Mo", 0.1583, 0.1762, 0.0526], ["S", 0.825, 0.8414, 0.0014], ["S", 0.8254, 0.8428, 0.1053], ["Mo", 0.3257, 0.5103, 0.052], ["S", 0.9906, 0.1755, 0.0011], ["S", 0.9918, 0.1772, 0.1048], ["Mo", 0.4919, 0.8433, 0.0525], ["S", 0.1581, 0.5096, 0.9999], ["S", 0.16, 0.5125, 0.1037], ["Mo", 0.4922, 0.3436, 0.0525], ["S", 0.157, 0.0094, 0.0004], ["S", 0.1587, 0.0102, 0.1047], ["Mo", 0.6591, 0.6761, 0.0531], ["S", 0.325, 0.3426, 0.0003], ["S", 0.325, 0.3441, 0.1045], ["Mo", 0.8246, 0.0086, 0.053], ["S", 0.4938, 0.6773, 0.0005], ["S", 0.4915, 0.6766, 0.1046], ["Mo", 0.6586, 0.1768, 0.0529], ["S", 0.3262, 0.8437, 0.9999], ["S", 0.3245, 0.8434, 0.1042], ["Mo", 0.8252, 0.5108, 0.0529], ["S", 0.4924, 0.1769, 0.0004], ["S", 0.4902, 0.1757, 0.1043], ["Mo", 0.9915, 0.8427, 0.0529], ["S", 0.6592, 0.5107, 0.0007], ["S", 0.6585, 0.5096, 0.105], ["Mo", 0.9915, 0.3438, 0.0526], ["S", 0.6589, 0.0104, 0.0008], ["S", 0.6579, 0.0097, 0.1049], ["Si", 0.3491, 0.7859, 0.6415], ["Si", 0.557, 0.6155, 0.4926], ["O", 0.0379, 0.6691, 0.7084], ["Hf", 0.6948, 0.5797, 0.646], ["O", 0.457, 0.2886, 0.7153], ["O", 0.7955, 0.1925, 0.1998], ["O", 0.1211, 0.203, 0.3028], ["Si", 0.9795, 0.6297, 0.7579], ["O", 0.802, 0.5525, 0.841], ["Si", 0.2383, 0.0701, 0.5449], ["O", 0.6019, 0.8133, 0.7393], ["Si", 0.3895, 0.5381, 0.6302], ["O", 0.4431, 0.4834, 0.766], ["Hf", 0.6015, 0.8987, 0.5557], ["O", 0.1109, 0.2208, 0.8121], ["Si", 0.1255, 0.0279, 0.6364], ["O", 0.0967, 0.3042, 0.3966], ["O", 0.3575, 0.4132, 0.6655], ["O", 0.0809, 0.2287, 0.8965], ["O", 0.5601, 0.3752, 0.6366], ["O", 0.5012, 0.6871, 0.3201], ["O", 0.3348, 0.2748, 0.4406], ["O", 0.6244, 0.6665, 0.3884], ["Si", 0.4118, 0.9749, 0.4946], ["Si", 0.262, 0.1097, 0.45], ["O", 0.2587, 0.9361, 0.9005], ["O", 0.9429, 0.3264, 0.271], ["O", 0.0874, 0.6308, 0.7942], ["O", 0.8223, 0.9786, 0.9155], ["O", 0.8416, 0.2068, 0.3455], ["O", 0.7887, 0.4098, 0.3195], ["Si", 0.1704, 0.3307, 0.8527], ["O", 0.127, 0.9867, 0.5843], ["O", 0.9299, 0.7434, 0.7766], ["O", 0.1746, 0.555, 0.3183], ["Si", 0.3519, 0.7011, 0.4413], ["O", 0.8955, 0.0164, 0.3831], ["O", 0.5948, 0.4958, 0.3234], ["Si", 0.4866, 0.8129, 0.3449], ["Si", 0.8065, 0.0424, 0.3452], ["O", 0.5255, 0.9934, 0.2107], ["O", 0.4353, 0.6113, 0.4581], ["O", 0.3777, 0.0553, 0.454], ["O", 0.3357, 0.998, 0.5385], ["Si", 0.4116, 0.3002, 0.6643], ["Si", 0.824, 0.699, 0.8214], ["O", 0.2066, 0.3589, 0.5054], ["Hf", 0.7702, 0.7991, 0.7357], ["O", 0.3009, 0.4623, 0.5852], ["Si", 0.9517, 0.2616, 0.2216], ["O", 0.6023, 0.7868, 0.8578], ["O", 0.3394, 0.4354, 0.8575], ["O", 0.3755, 0.8282, 0.3128], ["O", 0.4426, 0.8372, 0.5955], ["O", 0.6135, 0.76, 0.5188], ["O", 0.3403, 0.6375, 0.6541], ["Si", 0.8304, 0.9649, 0.6407], ["O", 0.0295, 0.9376, 0.2654], ["O", 0.4797, 0.4798, 0.5239], ["O", 0.8519, 0.6674, 0.2979], ["O", 0.8521, 0.0091, 0.2971], ["O", 0.7659, 0.2956, 0.8297], ["O", 0.3059, 0.6131, 0.7948], ["O", 0.9935, 0.1396, 0.2259], ["O", 0.0123, 0.8741, 0.3485], ["O", 0.5573, 0.6251, 0.6187], ["Si", 0.986, 0.9384, 0.3933], ["Si", 0.0495, 0.733, 0.6581], ["O", 0.1044, 0.4371, 0.8472], ["O", 0.1412, 0.0327, 0.4122], ["O", 0.7513, 0.0308, 0.6687], ["Si", 0.9112, 0.1371, 0.8939], ["O", 0.6675, 0.1704, 0.2766], ["Si", 0.2266, 0.7021, 0.2923], ["Si", 0.518, 0.5707, 0.3488], ["Si", 0.5397, 0.4273, 0.7462], ["O", 0.842, 0.0608, 0.8427], ["Si", 0.0047, 0.8105, 0.2998], ["Hf", 0.1614, 0.3736, 0.3381], ["O", 0.0447, 0.3826, 0.7629], ["O", 0.4293, 0.782, 0.3957], ["O", 0.1862, 0.7461, 0.6333], ["O", 0.5686, 0.0184, 0.5123], ["Si", 0.645, 0.153, 0.2222], ["Si", 0.7476, 0.6603, 0.4169], ["O", 0.6386, 0.9511, 0.3485], ["O", 0.6645, 0.5611, 0.7137], ["O", 0.3173, 0.2363, 0.5583], ["O", 0.1194, 0.7625, 0.2921], ["Si", 0.0055, 0.0717, 0.2731], ["O", 0.2499, 0.6837, 0.2385], ["Si", 0.3206, 0.3802, 0.5431], ["O", 0.7926, 0.5693, 0.3846], ["O", 0.676, 0.5999, 0.4651], ["O", 0.8641, 0.8241, 0.857], ["Si", 0.7489, 0.4168, 0.806], ["O", 0.8414, 0.4756, 0.7605], ["O", 0.169, 0.0596, 0.4963], ["Si", 0.1357, 0.512, 0.7971], ["O", 0.8849, 0.8103, 0.4263], ["Si", 0.7585, 0.5356, 0.331], ["O", 0.3536, 0.8111, 0.4777], ["O", 0.6858, 0.6793, 0.7957], ["O", 0.7733, 0.9509, 0.5902], ["O", 0.0818, 0.8919, 0.6673], ["O", 0.073, 0.3914, 0.1939], ["O", 0.5944, 0.3742, 0.7888], ["O", 0.7332, 0.1262, 0.757], ["O", 0.2818, 0.1499, 0.6499], ["Hf", 0.4628, 0.6005, 0.818], ["Si", 0.7636, 0.8934, 0.8672], ["Hf", 0.2477, 0.3997, 0.4412], ["O", 0.6092, 0.2695, 0.2024], ["O", 0.8972, 0.6396, 0.6343], ["O", 0.848, 0.2377, 0.9081], ["Hf", 0.9267, 0.1719, 0.7783], ["O", 0.2063, 0.5635, 0.432], ["Si", 0.8066, 0.2806, 0.3039], ["O", 0.3581, 0.4557, 0.3643], ["O", 0.7888, 0.812, 0.6664], ["O", 0.4284, 0.9028, 0.6805], ["O", 0.0005, 0.0645, 0.6429], ["Hf", 0.611, 0.981, 0.7146], ["O", 0.8996, 0.9949, 0.7504], ["H", 0.4583, 0.9404, 0.2337], ["H", 0.514, 0.2498, 0.2046], ["H", 0.1047, 0.4852, 0.2051], ["H", 0.3311, 0.6762, 0.2312], ["H", 0.3221, 0.9203, 0.8826], ["H", 0.7821, 0.2923, 0.8615], ["H", 0.92, 0.3296, 0.9179], ["H", 0.2123, 0.9659, 0.8795]]}, "structure_after_r2scan": {"lattice_angstrom": [[11.0, 0.0, 0.0], [-5.5, 9.526, 0.0], [0.0, 0.0, 29.825]], "sites_fractional": [["Mo", 0.122, 0.6796, 0.0531], ["S", 0.7885, 0.3468, 0.0017], ["S", 0.7894, 0.3461, 0.1061], ["Mo", 0.2879, 0.0117, 0.0534], ["S", 0.9544, 0.6797, 0.0013], ["S", 0.9562, 0.679, 0.1063], ["Mo", 0.1224, 0.1788, 0.0538], ["S", 0.7867, 0.8427, 0.0029], ["S", 0.7885, 0.8454, 0.1071], ["Mo", 0.2883, 0.5121, 0.0537], ["S", 0.9543, 0.1775, 0.0021], ["S", 0.9559, 0.1793, 0.106], ["Mo", 0.4551, 0.8457, 0.054], ["S", 0.122, 0.5122, 0.0009], ["S", 0.1221, 0.5144, 0.1053], ["Mo", 0.455, 0.3455, 0.0538], ["S", 0.1206, 0.0115, 0.0013], ["S", 0.1226, 0.0126, 0.1063], ["Mo", 0.6211, 0.678, 0.0549], ["S", 0.2887, 0.3455, 0.0013], ["S", 0.2883, 0.3457, 0.1062], ["Mo", 0.7878, 0.0112, 0.0543], ["S", 0.4561, 0.6791, 0.0018], ["S", 0.4534, 0.6785, 0.1067], ["Mo", 0.6221, 0.1789, 0.0538], ["S", 0.2895, 0.846, 0.0011], ["S", 0.2877, 0.8454, 0.106], ["Mo", 0.7887, 0.5128, 0.0541], ["S", 0.4553, 0.179, 0.0013], ["S", 0.454, 0.1778, 0.1058], ["Mo", 0.9551, 0.8455, 0.0543], ["S", 0.6217, 0.513, 0.0019], ["S", 0.6215, 0.5108, 0.1067], ["Mo", 0.9556, 0.3462, 0.0537], ["S", 0.6221, 0.0118, 0.0016], ["S", 0.6215, 0.0125, 0.1063], ["Si", 0.3584, 0.788, 0.6381], ["Si", 0.5699, 0.6162, 0.4909], ["O", 0.0682, 0.6889, 0.7087], ["Hf", 0.706, 0.5852, 0.6475], ["O", 0.4646, 0.2902, 0.7155], ["O", 0.8095, 0.1879, 0.2016], ["O", 0.1343, 0.1932, 0.3033], ["Si", 0.0016, 0.6467, 0.7572], ["O", 0.8168, 0.5581, 0.838], ["Si", 0.2515, 0.0704, 0.5432], ["O", 0.6085, 0.8198, 0.7375], ["Si", 0.4008, 0.5409, 0.6296], ["O", 0.4551, 0.4753, 0.7715], ["Hf", 0.6139, 0.8997, 0.5539], ["O", 0.1058, 0.2249, 0.8156], ["Si", 0.138, 0.0347, 0.6349], ["O", 0.1098, 0.3013, 0.3955], ["O", 0.3703, 0.4204, 0.6665], ["O", 0.0752, 0.2372, 0.8994], ["O", 0.5719, 0.3815, 0.6374], ["O", 0.5158, 0.6781, 0.3186], ["O", 0.3491, 0.2753, 0.44], ["O", 0.6391, 0.6625, 0.3875], ["Si", 0.4248, 0.9748, 0.4931], ["Si", 0.2752, 0.1098, 0.4488], ["O", 0.1959, 0.909, 0.9019], ["O", 0.9605, 0.3181, 0.2725], ["O", 0.1048, 0.6428, 0.7943], ["O", 0.8285, 0.9785, 0.9165], ["O", 0.8529, 0.1987, 0.346], ["O", 0.8108, 0.409, 0.3205], ["Si", 0.1691, 0.3366, 0.8558], ["O", 0.1397, 0.9915, 0.5829], ["O", 0.9456, 0.755, 0.776], ["O", 0.1903, 0.55, 0.3184], ["Si", 0.3644, 0.6996, 0.4391], ["O", 0.907, 0.0096, 0.3823], ["O", 0.608, 0.4861, 0.3241], ["Si", 0.4985, 0.8039, 0.3418], ["Si", 0.8181, 0.0349, 0.3442], ["O", 0.5394, 0.9824, 0.2158], ["O", 0.4496, 0.6112, 0.4557], ["O", 0.3906, 0.0553, 0.4528], ["O", 0.3457, 0.9948, 0.5368], ["Si", 0.4227, 0.3061, 0.6645], ["Si", 0.8368, 0.7061, 0.8203], ["O", 0.2195, 0.3583, 0.5044], ["Hf", 0.7784, 0.81, 0.7365], ["O", 0.3143, 0.4591, 0.5848], ["Si", 0.9668, 0.2553, 0.2221], ["O", 0.6091, 0.7821, 0.8597], ["O", 0.3396, 0.4355, 0.8607], ["O", 0.3919, 0.8195, 0.3074], ["O", 0.4509, 0.8347, 0.5917], ["O", 0.6258, 0.7618, 0.5165], ["O", 0.3469, 0.6391, 0.6514], ["Si", 0.8416, 0.9684, 0.6404], ["O", 0.0417, 0.9293, 0.2651], ["O", 0.492, 0.4822, 0.5228], ["O", 0.8634, 0.6622, 0.2984], ["O", 0.8649, 0.0026, 0.2963], ["O", 0.8103, 0.3139, 0.8245], ["O", 0.3183, 0.6134, 0.795], ["O", 0.0081, 0.1327, 0.2256], ["O", 0.0275, 0.8688, 0.3485], ["O", 0.5691, 0.6305, 0.619], ["Si", 0.9997, 0.9343, 0.3926], ["Si", 0.065, 0.7412, 0.6577], ["O", 0.1133, 0.4498, 0.8483], ["O", 0.155, 0.0332, 0.4109], ["O", 0.7644, 0.0351, 0.6689], ["Si", 0.9068, 0.1377, 0.8957], ["O", 0.6832, 0.171, 0.2773], ["Si", 0.2372, 0.6924, 0.2904], ["Si", 0.5318, 0.5634, 0.3483], ["Si", 0.552, 0.427, 0.747], ["O", 0.8387, 0.0613, 0.8443], ["Si", 0.0175, 0.8037, 0.2998], ["Hf", 0.1738, 0.3661, 0.3367], ["O", 0.0541, 0.3903, 0.7637], ["O", 0.4354, 0.7741, 0.392], ["O", 0.1963, 0.751, 0.6301], ["O", 0.582, 0.0208, 0.511], ["Si", 0.6573, 0.1459, 0.2232], ["Si", 0.7622, 0.6572, 0.4166], ["O", 0.6501, 0.9421, 0.3468], ["O", 0.6699, 0.5626, 0.7143], ["O", 0.3347, 0.237, 0.5559], ["O", 0.1312, 0.7539, 0.2929], ["Si", 0.0188, 0.064, 0.2727], ["O", 0.2472, 0.663, 0.2367], ["Si", 0.3341, 0.3799, 0.5421], ["O", 0.8064, 0.5645, 0.3851], ["O", 0.6891, 0.5981, 0.4647], ["O", 0.8735, 0.8289, 0.8566], ["Si", 0.7741, 0.4263, 0.8023], ["O", 0.8635, 0.4921, 0.7567], ["O", 0.1811, 0.059, 0.4948], ["Si", 0.1472, 0.5195, 0.7977], ["O", 0.8998, 0.8069, 0.4261], ["Si", 0.773, 0.5297, 0.3316], ["O", 0.3701, 0.8123, 0.4753], ["O", 0.6973, 0.6859, 0.795], ["O", 0.782, 0.9514, 0.59], ["O", 0.0966, 0.9, 0.6658], ["O", 0.0894, 0.3847, 0.1951], ["O", 0.6161, 0.3706, 0.7862], ["O", 0.7344, 0.1341, 0.7551], ["O", 0.2934, 0.1583, 0.6482], ["Hf", 0.469, 0.5968, 0.8211], ["Si", 0.7701, 0.894, 0.8681], ["Hf", 0.26, 0.3986, 0.4401], ["O", 0.6136, 0.2547, 0.2027], ["O", 0.9087, 0.6433, 0.6371], ["O", 0.8304, 0.2292, 0.9064], ["Hf", 0.9251, 0.1823, 0.7806], ["O", 0.2178, 0.5615, 0.432], ["Si", 0.8229, 0.2765, 0.3046], ["O", 0.371, 0.4507, 0.3639], ["O", 0.8015, 0.8176, 0.667], ["O", 0.4395, 0.9076, 0.676], ["O", 0.0117, 0.0694, 0.6412], ["Hf", 0.6184, 0.9875, 0.7126], ["O", 0.9013, 0.0039, 0.7532], ["H", 0.4866, 0.9363, 0.2424], ["H", 0.5198, 0.2224, 0.1924], ["H", 0.1247, 0.4795, 0.2061], ["H", 0.3374, 0.686, 0.2247], ["H", 0.2666, 0.8958, 0.8874], ["H", 0.8057, 0.2965, 0.8568], ["H", 0.8788, 0.3075, 0.9267], ["H", 0.1826, 0.9708, 0.8822]]}, "definitions": "The barrier for holes is the channel's valence edge less the insulator's, and that for electrons is the insulator's conduction edge less the channel's. By our own rule, the glass's valence edge passes over one filled level for every 20 anions, which in oxides usually puts it 0.2 to 0.7 eV under the highest, and with nitrogen can put it further. Its conduction edge passes over up to as many empty levels that are spread over fewer than ten atoms.", "run_times": ["r²SCAN and HSE06 on the channel in our DFT code, 2 runs (3 to 12 atoms): 8 to 30 s each on 16 vCPUs (AMD EPYC, Intel Xeon).", "melt, quench and vibrations of the glass with PET-MAD, 6 runs (105 atoms): 878 to 936 s each on 4 vCPUs (Intel Xeon).", "r²SCAN relaxation of the glass in our DFT code, 6 runs (105 atoms): 92 to 231 s each on 16 vCPUs (AMD EPYC, Intel Xeon).", "levels of the glass in our DFT code, once with HSE06 and twice with dielectric-dependent PBE0, 6 runs (105 atoms): 227 to 608 s each on 16 vCPUs (AMD EPYC, Intel Xeon).", "melt and quench of the film with PET-MAD, 16 runs (132 atoms): 794 to 2,226 s each on 4 vCPUs (AMD EPYC, Intel Xeon).", "relaxation of the sheet on the film with PET-MAD and D3, 16 runs (168 atoms): 414 to 734 s each on 4 vCPUs (AMD EPYC).", "r²SCAN+rVV10 relaxation of the stack in our DFT code, 16 runs (168 atoms): 65 to 199 s each on 16 vCPUs (AMD EPYC, Intel Xeon)."]}